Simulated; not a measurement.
{"formula": "In2HfS3", "space_group": "P2_1/m", "property": "relaxed structure and formation energy", "method": {"name": "r²SCAN+rVV10", "program": "dft", "known_error": "On crystals of molecules or chains in our tests, it missed measured formation enthalpies by 0.07 eV per atom and volumes by 3% on average. Its competing phases and elements may have used one too. Put on one zero, their energies agreed within 0.13 meV per atom in nine of ten, but about one magnetic run in fifty ended in another state."}, "notes": ["The values with spin–orbit coupling rest on a further run, with no atom moved. All the others leave it out.", "The hull is built from a list of measured and predicted phases of these elements, in the same method. Most of those were relaxed by a learned potential and then loosely by DFT, which in a few left the potential's cell as it was.", "In our tests the cohesive energies of 22 transition metals missed by 0.4 eV per atom on average, and a compound carries its elements' errors in proportion.", "A label such as In1 counts that element's sites, in the structure's order.", "The formation energy is relative to fcc In, hcp Hf and orthorhombic S₈.", "Our list of phases has no other structure of this formula, so none was compared."], "caution": "Some of these results are doubtful; see the notes after them.", "structure": {"cell": {"a": 8.917, "b": 3.674, "c": 9.018, "beta": 100.08}, "sites": [["In", "2e", 0.0002, 0.25, 0.1793], ["In", "2e", 0.7543, 0.25, 0.5494], ["Hf", "2e", 0.4094, 0.25, 0.8263], ["S", "2e", 0.1527, 0.25, 0.6647], ["S", "2e", 0.499, 0.25, 0.3277], ["S", "2e", 0.6729, 0.25, 0.0044]], "relaxed_in": "r²SCAN+rVV10", "before_relaxation": {"source": "a calculated one, made by putting other elements into a structure from the Materials Project or the Crystallography Open Database and relaxing it with the learned potential PET-OMat", "space_group": "P2_1/m", "cell": {"a": 8.218, "b": 3.713, "c": 10.567, "beta": 99.25}, "sites": [["In", "2e", 0.0289, 0.25, 0.1632], ["In", "2e", 0.7429, 0.25, 0.4786], ["Hf", "2e", 0.4213, 0.25, 0.8422], ["S", "2e", 0.1462, 0.25, 0.6988], ["S", "2e", 0.4642, 0.25, 0.2806], ["S", "2e", 0.6837, 0.25, 0.018]]}}, "values": {"formation_energy_eV_per_atom": -1.107, "energy_above_hull_meV_per_atom": 32, "cohesive_energy_eV_per_atom": 4.64, "band_gap_eV": 0.0, "states_at_fermi_level_per_eV_per_atom": 0.019, "unenhanced_sommerfeld_coefficient_mJ_per_K2_per_mol_of_atoms": 0.04, "density_g_per_cm3": 5.76, "volume_Å3_per_atom": 24.24, "magnetic_order": "none", "formation_energy_with_spin_orbit_eV_per_atom": -1.101, "band_gap_with_spin_orbit_eV": 0.0, "states_at_fermi_level_with_spin_orbit_per_eV_per_atom": 0.02, "dimensions_of_bonding": 1, "is_polar": false, "nearest_neighbours_Å": {"Hf–S": 2.49, "In–S": 2.75}, "neighbours": {"In1": "3 S (2 at 2.81 and 1 at 3.06 Å) and 2 In at 3.50 Å [InS₃, with angles of 76 and 82°]", "In2": "5 S (1 at 2.75, 2 at 2.89 and 2 at 3.25 Å) and 2 In at 3.50 Å [1 more S at 3.52 Å]", "Hf": "6 S at 2.49 to 2.60 Å and 4 Hf (2 at 3.67 and 2 at 3.75 Å) [HfS₆ octahedron, angles 87 to 93°]", "S1": "1 Hf at 2.49 Å and 4 In (2 at 2.81 and 2 at 2.89 Å)", "S2": "2 Hf at 2.52 Å and 3 In (1 at 2.75 and 2 at 3.25 Å)", "S3": "3 Hf (2 at 2.58 and 1 at 2.60 Å) and 1 In at 3.06 Å"}, "shortest_distances_of_other_pairs_Å": {"In–Hf": 3.91}, "lowest_mixture_of_other_formulas": [{"formula": "HfS2", "space_group": "P-3m1", "share_of_atoms": 0.5, "formation_energy_eV_per_atom": -1.806, "structure_is_from": "the Materials Project"}, {"formula": "InS", "space_group": "Pnnm", "share_of_atoms": 0.333, "formation_energy_eV_per_atom": -0.706, "structure_is_from": "the Materials Project"}, {"formula": "In", "share_of_atoms": 0.167}], "energy_above_that_mixture_meV_per_atom": 32}, "notes_on_the_results": {"notes": ["DFT reaches this structure both by itself and after a learned potential has taken the relaxation's first steps. No distortion of lower symmetry was looked for, except any that an order of spins or orbitals brings, so the crystal may be unstable against one.", "The states at the Fermi level are averaged over about 0.1 eV. The mesh of k-points doesn't resolve so few, so they and the Sommerfeld coefficient are only rough.", "The crystal's relaxation moved far from the starting structure.", "Through its 3 S, In1 shares edges with 1 In and 2 Hf, and corners with 4 In (In–S–In 82 to 166°) and 1 Hf. Through its 5 S, In2 shares edges with 5 In and 3 Hf, and corners with 2 In (In–S–In 166°) and 2 Hf. Through its 6 S, Hf shares edges with 5 In and 4 Hf, and corners with 3 In.", "The strongest bonds, judged by their lengths, form chains, and the shortest contact between those is In–S at 3.25 Å.", "No moments survive from a start with parallel spins.", "Any gap is under 0.05 eV, as the valence and conduction bands touch or nearly do. They are at most 0.03 eV apart.", "With spin–orbit coupling any gap is at most 0.01 eV.", "Its bands, in r²SCAN+rVV10, touch or overlap only slightly, and that functional can close a real gap."]}, "run_times": {"relaxation_and_ground_state": ["The learned potential PET-MAD, first guess at the structure, which DFT may not use (12 atoms): 18 s on 4 vCPUs (AMD EPYC).", "r²SCAN+rVV10 single point, 4 runs (12 atoms): from 10 s (48 k-points, light settings) to 16 s (30 k-points, spin-polarised) on 4 vCPUs (AMD EPYC), summing to 57 s.", "r²SCAN+rVV10 single point, 2 runs (12 atoms, 160 k-points): 11 to 14 s each on 16 vCPUs (AMD EPYC).", "r²SCAN+rVV10 relaxation, 4 runs (12 atoms): from 9 s (24 k-points, 8 steps) to 17 s (72 k-points, 9 steps) on 16 vCPUs (AMD EPYC), summing to 52 s.", "r²SCAN+rVV10 single point with band energies, 3 runs (12 atoms, 90 k-points): from 8 s (bands at 40 k-points) to 16 s (bands at 148 k-points) on 16 vCPUs (AMD EPYC), summing to 34 s.", "r²SCAN+rVV10 single point with band energies (12 atoms, 90 k-points, bands at 7 k-points): 14 s on 4 vCPUs (AMD EPYC).", "r²SCAN+rVV10 single point with density of states (12 atoms, 72 k-points, 576-point k-mesh for the density of states): 18 s on 16 vCPUs (AMD EPYC).", "r²SCAN+rVV10+SOC single point with density of states (12 atoms, 72 k-points, 576-point k-mesh for the density of states): 2.5 min on 16 vCPUs (AMD EPYC).", "r²SCAN+rVV10+SOC single point with band energies (12 atoms, 72 k-points, bands at 13 k-points): 17 s on 16 vCPUs (AMD EPYC).", "Together these used 86 vCPU-minutes."]}}